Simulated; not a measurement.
{"material": "amorphous SiO₂/largely crystalline HfO₂ with an oxide layer of 50% Be and 50% Mg, at 10.9×10¹⁴ cations/cm²", "family": "thinner and thicker dipole layers between amorphous silica and largely crystalline hafnia", "design": {"dopant": "Be", "codopant": "Mg", "share": 50, "cations": 12}, "added_cations_1e14_per_cm2": {"Be": 5.44, "Mg": 5.44}, "method": "Learned potentials made this structure. NEP89 quenched the two films, and PET-MAD relaxed them, and then, with every mass set to 25 u, melted the middle of the stack at 5000 K, held it at 3200 K for 4.5 ps, cooled it to 1400 K in 9 ps and then to 100 K, and relaxed it. r²SCAN at 500 eV (PAW, Γ point, dipole correction) then relaxed it for up to 12 steps, towards 0.12 eV/Å. Atoms tagged 0 stayed where the potentials put them, and those tagged 2 moved as one body. The undoped stacks' and crystalline oxides' values were calculated beforehand in the DFT code, with the same PAW files. A threshold shift is the vacuum step of a blank, which is the same stack with a layer of HfO₂, less this stack's. The blank's layer has as many cations as this one. What HSE06 adds to the blank is taken from a blank with eight. No cell was tested for whether bonds still join the silica to the hafnia.", "check_against_measurements": "At this dose the method failed its check. With La, Al and Y, mean shifts from the blank were 0.37 V off, where predicting no shift gives 0.29, though the three came out in the measured order. From the stack with no layer, which wasn't the check's zero, they were 0.20 V off. The measured values were interpolated or scaled from other doses, and the other elements and quantities are unchecked at this one. No measured shift was compared for Be. Measured with Mg alone, in other stacks: −0.2 V (Ritzenthaler et al., ICICDT 2015) and −0.5 V (Sato et al., VLSI Symposium 2008), both at unknown doses.", "limits": "There is no silicon channel, gate metal or fixed charge, and the layer was put at the interface by hand. The potentials have no explicit long-range electrostatics. PET-MAD's energies favour large dipoles more than r²SCAN's do, so it probably exaggerates differences between layers. The slab's free faces can set its gap. The melt's height is fixed by an assumed volume for each oxide, which the added thickness mostly repeats.", "note": "This is one small glass. Its step scatters from glass to glass by 0.6 to 1.2 V, depending on the layer, so only the mean of many is a prediction. A state's shares are as the DFT code divides it among the atoms, and another division would give other shares.", "zero_of_the_shifts": "The blank only adds HfO₂ to HfO₂, which should shift nothing, yet its vacuum step lies 0.41 ± 0.05 V from that of the stack with no layer, for an unknown cause. So the zero of these shifts is unsure by about that much, and those from the blank were mostly more negative than the measured ones. This layer's mean shift is negative from the blank and positive from the stack with no layer, so the calculation doesn't show which way it moves a threshold.", "threshold_shift_of_all_cells_V": {"mean": -0.399, "standard_error": 0.084, "cells": 128, "mean_from_the_stack_with_no_layer": 0.011}, "r2SCAN": {"vacuum_step_hafnia_less_silica_eV": -1.414, "slab_gap_eV": 3.797, "highest_filled_state_shares": {"O": 0.96, "Si": 0.0, "Hf": 0.04, "Mg": 0.0, "Be": 0.0}, "lowest_empty_state_shares": {"O": 0.45, "Si": 0.0, "Hf": 0.55, "Mg": 0.0, "Be": 0.0}, "threshold_shift_V": -0.038, "largest_force_left_eV_per_angstrom": 0.093, "dopants": {"Be": {"effective_coordination_number": 3.39, "oxygen_bond_angstrom": 1.614, "share_of_its_oxygens_on_Si": 0.5, "share_of_its_oxygens_on_Hf": 0.44}, "Mg": {"effective_coordination_number": 4.32, "oxygen_bond_angstrom": 2.068, "share_of_its_oxygens_on_Si": 0.39, "share_of_its_oxygens_on_Hf": 0.57}}, "Si_O_Si_bridges": 42, "oxygens_on_one_Si": 12, "O_O_bonds": 0}, "structure_from_the_learned_potentials": {"cell_angstrom": [10.5, 10.5, 28.0], "elements": "O Si O Si O O Si Si O Si O Si O O O O Si O O O O Si Si O O O Si O O O O O Si O O O O Si O O O O Si O O Si Si Si O O O Si O O Si O O O O O O Si Si O O O O O Si Si Si Si O O O O O Hf O Hf O Hf O O O O Hf O O O Hf O O O Hf Hf O O O O O Hf O O O Hf O O O O O Hf Hf Hf Hf Hf Hf O O Hf O O O O Hf Hf O Hf O O Hf O Hf O O O O Hf Hf Hf O O O O Mg O O O O Be Mg Be Be O Mg O Mg Be O O O Be O Mg Be Mg O O", "tags": "110001111000001110101000011001101010100010010100000011001001111111111100121211121111221212211211111221221222122112122122212212122222111122121211111111111111111111111111", "positions_angstrom": [[0.644, 10.286, 11.588], [6.592, 2.648, 11.037], [5.775, 4.204, 5.344], [0.482, 7.724, 5.988], [7.397, 4.171, 7.354], [2.78, 3.489, 9.709], [5.565, 9.381, 10.651], [1.356, 8.868, 11.721], [3.232, 1.957, 11.935], [7.151, 4.893, 5.908], [1.87, 5.605, 8.223], [2.647, 4.184, 8.234], [4.549, 8.046, 6.246], [10.038, 4.964, 7.219], [6.874, 2.564, 9.446], [6.901, 5.482, 10.357], [6.399, 6.771, 9.57], [0.224, 9.252, 5.443], [7.777, 7.558, 9.272], [6.677, 8.81, 7.359], [6.45, 1.334, 11.86], [1.114, 0.074, 5.896], [10.056, 5.0, 5.588], [2.691, 8.866, 8.149], [0.391, 0.531, 7.264], [1.11, 5.51, 12.194], [2.371, 2.165, 10.605], [0.072, 7.45, 7.563], [1.223, 1.496, 5.115], [10.296, 5.844, 9.778], [9.33, 1.297, 12.48], [8.544, 4.627, 5.084], [2.955, 9.819, 9.439], [0.797, 4.043, 5.108], [0.817, 2.371, 11.077], [3.434, 2.932, 5.399], [6.962, 9.876, 9.97], [5.918, 7.465, 6.877], [4.088, 4.281, 7.498], [10.306, 6.548, 5.106], [3.92, 5.736, 12.641], [8.363, 1.619, 7.449], [0.286, 5.98, 8.244], [7.911, 3.533, 11.72], [2.669, 10.062, 5.949], [5.022, 4.54, 12.685], [9.507, 0.617, 8.072], [7.537, 9.067, 8.704], [5.611, 6.534, 8.169], [2.092, 7.518, 5.936], [8.942, 9.605, 8.176], [4.738, 3.371, 6.302], [5.375, 3.73, 11.327], [9.682, 1.021, 9.664], [7.131, 2.637, 7.839], [1.788, 3.089, 7.361], [0.144, 7.822, 11.497], [5.706, 2.26, 7.072], [6.842, 6.506, 5.94], [0.906, 10.468, 14.466], [4.543, 10.011, 9.592], [7.625, 5.137, 11.741], [1.112, 1.391, 15.255], [5.492, 7.704, 10.569], [8.978, 5.925, 12.047], [2.482, 8.775, 10.577], [5.259, 9.571, 12.206], [2.373, 0.824, 9.597], [10.287, 1.108, 11.192], [10.467, 6.228, 11.354], [1.808, 2.898, 5.724], [3.081, 8.616, 6.584], [3.61, 9.185, 17.998], [1.981, 9.017, 22.912], [9.802, 3.05, 17.752], [5.482, 9.015, 22.908], [6.864, 2.599, 17.412], [0.266, 4.688, 18.316], [8.344, 7.736, 14.923], [3.732, 2.618, 22.474], [1.886, 0.273, 19.273], [3.668, 0.679, 18.448], [7.327, 2.658, 14.844], [3.454, 6.559, 17.716], [3.734, 4.087, 21.084], [7.234, 4.086, 21.093], [5.414, 2.475, 15.513], [1.99, 6.574, 22.857], [8.386, 7.812, 18.01], [0.231, 4.09, 21.096], [7.231, 2.613, 22.479], [6.508, 9.69, 16.729], [4.481, 0.995, 16.609], [8.981, 6.573, 22.864], [2.365, 8.013, 16.882], [0.145, 0.139, 18.159], [4.91, 0.924, 14.114], [4.655, 3.387, 13.758], [1.992, 4.94, 19.319], [1.985, 3.766, 22.904], [7.236, 1.361, 20.893], [5.054, 9.81, 15.397], [3.74, 6.615, 20.898], [0.224, 1.364, 20.898], [4.304, 2.678, 18.691], [5.484, 5.204, 21.381], [0.229, 9.336, 21.099], [7.235, 6.614, 20.902], [3.159, 9.065, 15.366], [3.73, 9.335, 21.092], [8.98, 3.765, 22.912], [8.533, 3.456, 16.274], [3.534, 4.532, 18.016], [3.733, 7.866, 22.485], [7.152, 9.411, 18.507], [0.231, 7.869, 22.492], [8.982, 5.206, 21.388], [1.87, 4.048, 16.976], [5.483, 1.322, 22.844], [7.232, 7.866, 22.488], [3.731, 1.36, 20.893], [8.851, 10.432, 19.182], [7.234, 9.333, 21.094], [5.483, 6.571, 22.858], [9.664, 8.088, 16.439], [0.23, 2.618, 22.482], [4.244, 3.95, 16.202], [5.483, 10.449, 21.375], [0.234, 6.616, 20.907], [8.98, 9.017, 22.916], [1.98, 10.453, 21.381], [5.479, 3.763, 22.905], [7.294, 6.156, 18.56], [5.612, 0.368, 19.224], [7.474, 5.237, 16.729], [8.927, 5.219, 19.254], [1.98, 1.326, 22.849], [8.98, 10.453, 21.382], [6.209, 2.652, 19.205], [1.985, 5.206, 21.382], [1.392, 1.084, 16.85], [8.978, 1.322, 22.855], [9.488, 10.066, 16.476], [5.708, 4.792, 19.145], [7.589, 5.935, 14.812], [2.399, 2.291, 14.703], [10.456, 6.077, 16.941], [0.751, 8.731, 17.855], [2.245, 8.531, 13.04], [3.585, 2.058, 13.411], [4.133, 7.725, 19.25], [2.366, 5.367, 13.071], [2.605, 3.855, 15.486], [9.172, 4.649, 14.685], [4.298, 7.857, 12.894], [10.085, 2.098, 15.066], [8.96, 2.963, 13.428], [1.74, 9.081, 14.443], [7.224, 10.126, 14.025], [6.542, 5.34, 13.025], [5.67, 8.074, 14.446], [6.105, 0.311, 12.966], [2.15, 4.994, 14.525], [0.427, 5.658, 15.005], [7.162, 8.631, 14.383], [9.216, 0.272, 14.307], [0.924, 7.824, 15.304], [6.019, 7.779, 18.906]]}, "structure_after_r2SCAN": {"cell_angstrom": [10.5, 10.5, 28.0], "elements": "O Si O Si O O Si Si O Si O Si O O O O Si O O O O Si Si O O O Si O O O O O Si O O O O Si O O O O Si O O Si Si Si O O O Si O O Si O O O O O O Si Si O O O O O Si Si Si Si O O O O O Hf O Hf O Hf O O O O Hf O O O Hf O O O Hf Hf O O O O O Hf O O O Hf O O O O O Hf Hf Hf Hf Hf Hf O O Hf O O O O Hf Hf O Hf O O Hf O Hf O O O O Hf Hf Hf O O O O Mg O O O O Be Mg Be Be O Mg O Mg Be O O O Be O Mg Be Mg O O", "tags": "110001111000001110101000011001101010100010010100000011001001111111111100121211121111221212211211111221221222122112122122212212122222111122121211111111111111111111111111", "positions_angstrom": [[0.641, 10.302, 11.5], [6.538, 2.667, 10.995], [5.775, 4.204, 5.344], [0.482, 7.724, 5.988], [7.397, 4.171, 7.354], [2.75, 3.511, 9.709], [5.525, 9.441, 10.583], [1.32, 8.873, 11.61], [3.194, 1.906, 11.845], [7.151, 4.893, 5.908], [1.87, 5.605, 8.223], [2.647, 4.184, 8.234], [4.549, 8.046, 6.246], [10.038, 4.964, 7.219], [6.873, 2.566, 9.428], [6.809, 5.473, 10.313], [6.367, 6.796, 9.565], [0.224, 9.252, 5.443], [7.761, 7.564, 9.292], [6.677, 8.81, 7.359], [6.409, 1.351, 11.8], [1.114, 0.074, 5.896], [10.056, 5.0, 5.588], [2.691, 8.866, 8.149], [0.391, 0.531, 7.264], [0.893, 5.586, 12.279], [2.32, 2.163, 10.548], [0.072, 7.45, 7.563], [1.223, 1.496, 5.115], [10.251, 5.78, 9.755], [9.252, 1.26, 12.395], [8.544, 4.627, 5.084], [2.968, 9.868, 9.386], [0.797, 4.043, 5.108], [0.774, 2.379, 11.04], [3.434, 2.932, 5.399], [6.96, 9.886, 9.962], [5.918, 7.465, 6.877], [4.088, 4.281, 7.498], [10.306, 6.548, 5.106], [3.765, 5.703, 12.481], [8.363, 1.619, 7.449], [0.286, 5.98, 8.244], [7.842, 3.567, 11.682], [2.669, 10.062, 5.949], [4.892, 4.532, 12.576], [9.507, 0.617, 8.072], [7.537, 9.067, 8.704], [5.611, 6.534, 8.169], [2.092, 7.518, 5.936], [8.942, 9.605, 8.176], [4.738, 3.371, 6.302], [5.293, 3.72, 11.236], [9.659, 1.041, 9.635], [7.131, 2.637, 7.839], [1.788, 3.089, 7.361], [0.103, 7.864, 11.266], [5.706, 2.26, 7.072], [6.842, 6.506, 5.94], [0.795, 10.414, 14.326], [4.56, 10.07, 9.47], [7.528, 5.163, 11.7], [1.004, 1.339, 15.099], [5.447, 7.748, 10.542], [8.834, 6.039, 11.962], [2.552, 8.842, 10.57], [5.114, 9.642, 12.103], [2.339, 0.851, 9.51], [10.253, 1.109, 11.15], [10.342, 6.278, 11.299], [1.808, 2.898, 5.724], [3.081, 8.616, 6.584], [3.284, 9.152, 17.889], [1.641, 8.945, 22.684], [9.565, 2.887, 17.595], [5.141, 8.943, 22.68], [6.595, 2.557, 17.245], [-0.008, 4.591, 18.107], [8.153, 7.698, 14.741], [3.392, 2.546, 22.246], [1.527, 0.232, 19.081], [3.26, 0.662, 18.152], [7.189, 2.54, 14.723], [3.176, 6.511, 17.543], [3.394, 4.015, 20.855], [6.893, 4.014, 20.864], [5.24, 2.441, 15.421], [1.65, 6.502, 22.629], [8.074, 7.749, 17.793], [-0.109, 4.018, 20.868], [6.89, 2.541, 22.251], [6.248, 9.62, 16.522], [4.267, 0.929, 16.398], [8.64, 6.501, 22.636], [2.104, 7.982, 16.738], [-0.166, 0.154, 17.947], [4.771, 0.943, 13.958], [4.543, 3.408, 13.668], [1.676, 4.912, 19.112], [1.645, 3.694, 22.676], [6.895, 1.289, 20.665], [4.849, 9.766, 15.16], [3.399, 6.543, 20.67], [-0.116, 1.292, 20.67], [3.988, 2.604, 18.509], [5.144, 5.132, 21.152], [-0.111, 9.264, 20.87], [6.894, 6.542, 20.674], [2.97, 9.008, 15.254], [3.39, 9.263, 20.864], [8.639, 3.692, 22.684], [8.312, 3.419, 16.113], [3.266, 4.486, 17.869], [3.392, 7.794, 22.257], [6.819, 9.346, 18.316], [-0.109, 7.797, 22.264], [8.641, 5.133, 21.16], [1.618, 3.942, 16.82], [5.142, 1.249, 22.616], [6.891, 7.794, 22.26], [3.39, 1.288, 20.664], [8.538, 10.361, 18.958], [6.893, 9.261, 20.866], [5.143, 6.499, 22.63], [9.432, 8.037, 16.284], [-0.11, 2.545, 22.254], [4.019, 3.886, 16.092], [5.142, 10.377, 21.147], [-0.107, 6.544, 20.678], [8.639, 8.945, 22.688], [1.64, 10.381, 21.153], [5.139, 3.691, 22.677], [6.989, 6.095, 18.343], [5.282, 0.323, 18.988], [7.185, 5.164, 16.523], [8.605, 5.126, 19.023], [1.639, 1.253, 22.621], [8.64, 10.381, 21.154], [5.881, 2.538, 19.013], [1.644, 5.134, 21.154], [1.322, 0.989, 16.698], [8.637, 1.25, 22.627], [9.264, 10.04, 16.24], [5.376, 4.734, 18.932], [7.389, 5.913, 14.674], [2.277, 2.256, 14.552], [10.153, 5.973, 16.73], [0.451, 8.709, 17.674], [2.13, 8.444, 12.943], [3.506, 2.022, 13.318], [3.831, 7.688, 19.071], [2.247, 5.389, 13.014], [2.429, 3.798, 15.362], [8.969, 4.597, 14.522], [4.184, 7.825, 12.637], [9.991, 2.054, 14.937], [8.875, 2.91, 13.334], [1.584, 9.016, 14.319], [7.068, 10.087, 13.872], [6.394, 5.349, 12.931], [5.491, 8.027, 14.225], [5.993, 0.337, 12.87], [2.029, 4.98, 14.446], [0.241, 5.636, 14.751], [6.978, 8.59, 14.195], [9.032, 0.237, 14.225], [0.701, 7.778, 15.142], [5.706, 7.71, 18.692]]}, "run_times": ["melt and quench of 2 cells with the learned potential PET-MAD, 64 runs (168 atoms): 2,767 to 6,503 s each on 4 vCPUs (AMD EPYC, Intel Xeon).", "r²SCAN relaxation, 128 runs (168 atoms): 121 to 727 s each on 16 vCPUs (AMD EPYC, Intel Xeon).", "HSE06 single point, 4 runs (168 atoms): 395 to 955 s each on 16 vCPUs (AMD EPYC, Intel Xeon)."]}